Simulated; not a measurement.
{"conductor": "AuAl2 (fluorite)", "space_group": "Fm-3m (225)", "shape": "a free-standing wire along [110]", "atoms_in_the_bare_cut's_repeat": "Al27Au14", "nominal_diameter_nm_at_r²SCAN's_lattice": 1.49, "series": ["The wires of AuAl2 (fluorite) along [110]"], "about": "The ballistic conductance counts the channels that are open along the current, with the atoms at rest. It's the most that this perfect periodic structure could pass, with ideal contacts, and isn't a resistivity: a real line conducts far less once it's longer than a mean free path, and roughness can scatter its surface's states most.", "method": "Plane-wave PAW DFT in VASP, in r²SCAN, PBEsol, RPBE and PBEsol+SOC, at 450 eV, with the datasets Al and Au, about 11 Å of vacuum and no dipole correction. The structure is r²SCAN's, and in PBEsol and RPBE it's scaled evenly to that method's own bulk volume, without being relaxed again. PBEsol+SOC adds spin–orbit coupling to PBEsol's converged potential, without further self-consistency. The self-consistent run, which gives the work function, has a Gaussian smearing of 0.06 eV, and k-points that span 60 Å or more. In its fixed potential we took the bands and their slopes at 45 k-points in r²SCAN, on a mesh that is 3 times as fine near the Fermi level. Our own script then continued each level linearly across its cell of that mesh, found the chemical potential at 300 K, and averaged the number of open channels over the electrons' energies. The bulk's values are calculated likewise, along the same direction. The nominal diameter and cross-section are those of a cylinder that holds the conductor's atoms at the bulk's mean volume for an atom. The excess energy is at 0 K, over as much of the bulk crystal as its atoms make, with the rest as Au metal. That is a lower bound, as the conductor may form a richer compound before it can stand beside that element. 1 fΩ m² is 10⁻¹⁵ Ω m², and one quantum is 77.5 µS.", "structure_found_by": "Of the round cuts of about this diameter through the crystal, we took the one that breaks the fewest bonds for its girth and keeps near the formula, by a count of bonds and not by DFT. It keeps r²SCAN's bulk lattice along its axis, in the shortest repeat. PBEsol relaxed all its atoms, both as cut and from a shaken start with no symmetry. The shaken one ended no lower, to within 11 meV, so r²SCAN then relaxed the other. Longer repeats and other packings weren't searched, so it needn't be the lowest form, and a real wire might reconstruct or break up. r²SCAN's relaxation has 0.1 eV of smearing, and k-points that span 80 Å or more. With those it also tried a start with parallel moments and one with mixed signs. No moment of 0.1 μB stayed that lowers the cell by 3 meV, so the final runs start with no spin.", "tests": "Our sums gave free electrons' exact conductance within 1% in one, two and three dimensions, but they can miscount at a node or a small gap, usually upwards, unless the mesh there is very fine. Several metals' bulk conductances are within about 1% of those that a second code, our DFT code, gave by another method, and CoSi's and CuAl2's within 3%. A finer mesh moved most tested bulks' by at most about 1%. In six wires, of Cu, Ru, Mo, NiAl, CoSi and NbAs, a cutoff of 600 eV, 5 Å more vacuum or denser k-points in the self-consistent run moved r²SCAN's conductance by at most 1.3%, its excess energy by 0.2% and its work function by 0.09 eV (2%). Two other settings matter more. ", "lab_check": "The conductance hasn't been checked against measurements. The work functions missed our check, on 24 clean faces of ten elements, in films of 1.5 nm or more, against Derry, Kern and Worth's recommended values (as arXiv:1902.07811 quotes them). On average r²SCAN's were 0.28 eV (5.9%) off, PBEsol's 0.20 eV (4.2%) and RPBE's 0.41 eV (8.7%), mostly too low, where our mark was 5%. Their changes between faces were 38 to 43% off, against a mark of 35%, though about 89% had the right sign.", "doubts": ["Some of these results are doubtful; see the notes after them."], "results": {"r²SCAN": {"ballistic_conductance_along": {"[110]": {"in_quanta_of_2e2_over_h": 10.6, "per_area_of_the_cross_section_per_fOhm_m2": 0.47, "the_bulk's_per_fOhm_m2": 0.712, "over_the_bulk's": 0.66, "quanta_with_the_chemical_potential_shifted_by_eV": {"-0.2": 11.0, "-0.1": 10.6, "+0.1": 11.8, "+0.2": 12.7}, "conductivity_over_the_bulk's_if_all_states_had_one_lifetime": 0.495}}, "density_of_states_at_the_chemical_potential_per_eV_and_atom_of_the_conductor": 0.351, "the_bulk's_density_of_states": 0.292, "work_function_eV": 4.27, "excess_energy_eV_per_atom": 0.398, "excess_energy_per_nominal_surface_J_m2": 1.32}, "PBEsol": {"lengths_scaled_by": 0.9993, "ballistic_conductance_along": {"[110]": {"in_quanta_of_2e2_over_h": 11.0, "per_area_of_the_cross_section_per_fOhm_m2": 0.491, "the_bulk's_per_fOhm_m2": 0.717, "over_the_bulk's": 0.685, "quanta_with_the_chemical_potential_shifted_by_eV": {"-0.2": 11.0, "-0.1": 10.5, "+0.1": 13.2, "+0.2": 12.7}, "conductivity_over_the_bulk's_if_all_states_had_one_lifetime": 0.485}}, "density_of_states_at_the_chemical_potential_per_eV_and_atom_of_the_conductor": 0.393, "the_bulk's_density_of_states": 0.302, "work_function_eV": 4.26, "excess_energy_eV_per_atom": 0.401, "excess_energy_per_nominal_surface_J_m2": 1.33}, "RPBE": {"lengths_scaled_by": 1.015, "ballistic_conductance_along": {"[110]": {"in_quanta_of_2e2_over_h": 11.4, "per_area_of_the_cross_section_per_fOhm_m2": 0.493, "the_bulk's_per_fOhm_m2": 0.698, "over_the_bulk's": 0.706, "quanta_with_the_chemical_potential_shifted_by_eV": {"-0.2": 11.3, "-0.1": 10.3, "+0.1": 13.4, "+0.2": 12.8}, "conductivity_over_the_bulk's_if_all_states_had_one_lifetime": 0.485}}, "density_of_states_at_the_chemical_potential_per_eV_and_atom_of_the_conductor": 0.444, "the_bulk's_density_of_states": 0.309, "work_function_eV": 4.11, "excess_energy_eV_per_atom": 0.308, "excess_energy_per_nominal_surface_J_m2": 0.99}, "PBEsol+SOC": {"lengths_scaled_by": 0.9993, "ballistic_conductance_along": {"[110]": {"in_quanta_of_2e2_over_h": 10.6, "per_area_of_the_cross_section_per_fOhm_m2": 0.472, "the_bulk's_per_fOhm_m2": 0.666, "over_the_bulk's": 0.71, "quanta_with_the_chemical_potential_shifted_by_eV": {"-0.2": 9.41, "-0.1": 9.53, "+0.1": 10.9, "+0.2": 10.9}, "conductivity_over_the_bulk's_if_all_states_had_one_lifetime": 0.429}}, "density_of_states_at_the_chemical_potential_per_eV_and_atom_of_the_conductor": 0.42, "the_bulk's_density_of_states": 0.302}}, "agreement_on_the_conductance_per_area": {"[110]": {"range_across_methods_as_percent_of_their_mean": 5, "it_is": "below the bulk's in every method"}}, "inside_the_wire": {"about": "In r²SCAN. The shares of the conductance along [110] weigh each state by its projections on the atoms' spheres, which favour d orbitals.", "a_bond_joins_atoms_of_the_ideal_cut_within_A": 3.12, "percent_of_the_bulk's_bonds_lost": 17, "mean_change_in_a_bond's_length_percent": -1.2, "widest_distance_across_between_nuclei_A": 13.6, "percent_of_atoms_that_lost_a_bond": 59, "percent_of_the_conductance_on_those": 65}, "structure_in_r²SCAN": {"repeat_A": [[4.2457, 0.0, 0.0]], "currents'_directions": {"[110]": [1.0, 0.0, 0.0]}, "atoms_A": [["Al", 0.0, 7.142, 11.584], ["Al", 0.0, 4.648, 9.82], ["Au", 0.0, 4.671, 12.427], ["Au", 0.0, 7.113, 8.974], ["Al", 2.123, 5.916, 13.316], ["Al", 2.123, 8.366, 9.852], ["Au", 2.123, 8.372, 12.454], ["Al", 2.123, 3.437, 11.578], ["Al", 2.123, 5.901, 8.095], ["Au", 2.123, 3.439, 8.967], ["Al", 0.0, 9.593, 13.318], ["Al", 0.0, 4.775, 15.085], ["Al", 0.0, 9.654, 8.184], ["Al", 2.123, 8.377, 15.061], ["Al", 2.123, 10.832, 11.588], ["Al", 0.0, 2.197, 13.327], ["Al", 0.0, 7.137, 6.342], ["Au", 2.123, 5.98, 15.926], ["Au", 2.123, 10.848, 9.04], ["Al", 0.0, 2.196, 8.089], ["Al", 2.123, 1.004, 9.889], ["Al", 2.123, 3.498, 6.364], ["Au", 2.123, 5.923, 5.485], ["Au", 2.123, 0.984, 12.468], ["Al", 0.0, 7.175, 16.677], ["Al", 0.0, 11.954, 9.917], ["Au", 0.0, 9.619, 15.918], ["Au", 0.0, 12.053, 12.474], ["Au", 0.0, 2.329, 15.862], ["Au", 0.0, 9.57, 5.619], ["Al", 2.123, 3.542, 16.627], ["Al", 2.123, 10.695, 6.506], ["Al", 0.0, -0.109, 11.667], ["Al", 0.0, 4.804, 4.721], ["Al", 2.123, 1.177, 15.007], ["Al", 2.123, 8.38, 4.818], ["Au", 0.0, -0.071, 9.134], ["Au", 0.0, 2.428, 5.602], ["Al", 0.0, 12.08, 15.075], ["Al", 2.123, 10.984, 16.187], ["Al", 2.123, 12.762, 13.671]]}, "notes_on_the_results": {"doubts": ["An atom moved by 0.6 Å from the ideal cut, so this has partly rebuilt itself, and may no longer have the named faces or the crystal's packing."]}, "run_times": ["r²SCAN relaxation of a bulk crystal, in VASP, 4 runs (1 to 3 atoms): 11 to 55 s each on 16 vCPUs (AMD EPYC, Intel Xeon).", "r²SCAN bands of a bulk crystal, in VASP (3 atoms): 250 s on 32 vCPUs (AMD EPYC).", "PBEsol relaxation of a bulk crystal, in VASP, 4 runs (1 to 3 atoms): 5 to 22 s each on 16 vCPUs (AMD EPYC, Intel Xeon).", "PBEsol bands of a bulk crystal, in VASP (3 atoms): 193 s on 32 vCPUs (AMD EPYC).", "RPBE relaxation of a bulk crystal, in VASP, 4 runs (1 to 3 atoms): 8 to 20 s each on 16 vCPUs (AMD EPYC, Intel Xeon).", "RPBE bands of a bulk crystal, in VASP (3 atoms): 157 s on 32 vCPUs (AMD EPYC).", "PBEsol bands with spin–orbit coupling of a bulk crystal, in VASP (3 atoms): 761 s on 32 vCPUs (Intel Xeon).", "PBEsol relaxation of a wire, in VASP, 2 runs (41 atoms): 876 to 1,896 s each on 32 vCPUs (AMD EPYC, Intel Xeon).", "r²SCAN relaxation of a wire, in VASP (41 atoms): 2,487 s on 32 vCPUs (AMD EPYC).", "r²SCAN single point of a wire, in VASP, 2 runs (41 atoms): 2,351 to 2,678 s each on 32 vCPUs (AMD EPYC).", "r²SCAN bands of a wire, in VASP (41 atoms): 3,979 s on 32 vCPUs (AMD EPYC).", "r²SCAN single point of a bulk crystal, in VASP, 2 runs (1 to 3 atoms): 37 to 100 s each on 16 vCPUs (AMD EPYC, Intel Xeon).", "PBEsol bands of a wire, in VASP (41 atoms): 2,150 s on 32 vCPUs (AMD EPYC).", "PBEsol single point of a bulk crystal, in VASP, 2 runs (1 to 3 atoms): 8 to 35 s each on 16 vCPUs (AMD EPYC, Intel Xeon).", "RPBE bands of a wire, in VASP (41 atoms): 1,690 s on 32 vCPUs (AMD EPYC).", "RPBE single point of a bulk crystal, in VASP, 2 runs (1 to 3 atoms): 7 to 45 s each on 16 vCPUs (Intel Xeon).", "PBEsol bands with spin–orbit coupling of a wire, in VASP (41 atoms): 14,749 s on 32 vCPUs (Intel Xeon)."]}